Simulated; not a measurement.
{"material": "amorphous Ge₂₈In₈Te₅₉Se₅", "family": "selector and phase-change alloys", "design": {"base": "Te", "second": "In", "second_percent": 8, "third": "Se", "third_percent": 5, "fourth": "Ge", "fourth_percent": 28}, "nominal_atomic_percent": {"Ge": 28.0, "In": 8.0, "Se": 5.0, "Te": 59.0}, "method": "One cell of this glass, which learned potentials quenched from the melt and DFT then relaxed. One cell's values scatter about the glass's. The melts were cooled under a load, which was chosen to bring six trial glasses near their measured densities. So fast a quench leaves more disorder than a real glass has, and the composition may really crystallise or unmix. VASP then calculated the cells in r²SCAN+rVV10 at one k-point, without spin. A cell counts as relaxed if no force is over 0.15 eV/Å. A learned potential proposes how the ions follow a strain or a field, and directions in which it slides are pinned. That can leave one cell's modulus a fifth too high. The moduli are Voigt's averages, an upper bound. Neighbours are counted within 0.4 Å of the sum of their covalent radii but not across four-membered rings, and their means are over the atoms. The mean bond length averages each kind of bond's median. The formation energy is from the elements' crystals and molecules, whose runs had their own cutoff and k-meshes, with no correction. The electrons' responses are plain r²SCAN's. The spectrum is of independent electrons on a finer mesh, with the empty bands raised by HSE06's shift. Tauc's line is fitted where α is 100,000 to 400,000 per cm. The index is at 1550 nm, from that spectrum alone. The index leaves out the defects' absorption, below the Tauc gap or under 0.25 eV in r²SCAN. A nearly gapless cell's index can be a fifth from the others'.", "check_against_measurements": {"summary": "Against measurements on chalcogenide films and glasses, this method's mean error, and its root-mean-square error in a change, were: density 3% low and 4% (32 cases, and 1 with no value); Young's modulus 14% low and 20% (32 cases); index 7% high and 11% (18 cases); dielectric constant κ 4% high and 24% (8 cases, and 2 with no value); Tauc gap 22% low and 29% (27 cases). Over amorphous materials of all sorts, they were 1% high and 2% for 50 bond lengths, and 1% high and 13% for 53 coordination numbers. Between like materials the Tauc gap did no better than predicting no change. There were too few cases to judge dielectric constant κ. No formation energy or thermal conductivity was compared.", "properties": {"density": {"bar": "met", "least_change_taken_as_resolved": "10%"}, "Young's modulus": {"bar": "missed, with an error in a change of 20%, against a bar of 13% and 44% for predicting no change", "least_change_taken_as_resolved": "22%"}, "refractive index": {"bar": "missed, with an error in a change of 11%, against a bar of 3.5% and 22% for predicting no change", "least_change_taken_as_resolved": "13%"}, "mean bond length": {"bar": "missed, with an error in a change of 2.7% among films, against a bar of 2% and 22% for predicting no change", "least_change_taken_as_resolved": "4%"}, "mean coordination number": {"bar": "missed, with an error in a change of 13% (15% among films), against a bar of 10% and 69% for predicting no change", "least_change_taken_as_resolved": "17%"}}, "failed": {"Tauc gap, between like materials": "an error in a change of 29%, against a bar of 9% and 24% for predicting no change"}}, "atoms_in_the_cell": {"Ge": 28, "In": 8, "Se": 5, "Te": 59}, "density_g_per_cm3": 5.309, "youngs_modulus_gpa": 19.982, "mean_coordination": 2.86, "mean_bond_length_angstrom": 2.702, "formation_energy_ev_per_atom": -0.039, "static_dielectric_constant": 23.333, "refractive_index": 4.025, "tauc_gap_ev": 0.517, "bulk_modulus_gpa": 13.668, "shear_modulus_gpa": 7.952, "electronic_dielectric_constant": 14.407, "hse06_gap_between_levels_at_gamma_ev": 0.597, "failures": [], "structure_from_the_learned_potential": {"cubic_cell_side_angstrom": 14.906, "positions_angstrom": {"Ge": [[8.607, 6.742, 5.202], [1.579, 12.855, 9.006], [11.092, 0.98, 2.812], [10.838, 11.254, 10.96], [1.676, 9.156, 9.441], [5.403, 2.368, 11.197], [12.571, 10.198, 9.5], [7.059, 3.584, 8.116], [9.086, 5.091, 13.461], [4.299, 10.824, 11.718], [9.666, 3.624, 4.864], [10.454, 6.735, 1.802], [4.39, 12.934, 3.913], [2.969, 3.975, 1.474], [6.139, 5.132, 0.248], [5.51, 7.506, 7.806], [4.453, 6.336, 3.923], [11.222, 0.045, 9.791], [7.899, 14.82, 3.505], [13.015, 9.659, 3.87], [5.409, 13.937, 10.027], [13.073, 2.673, 11.66], [14.534, 14.602, 2.311], [1.871, 1.221, 4.971], [11.13, 7.707, 11.394], [13.102, 4.563, 13.278], [1.446, 2.909, 13.37], [6.261, 9.776, 5.255]], "In": [[0.13, 5.587, 10.118], [0.74, 7.459, 2.852], [9.866, 14.093, 14.786], [6.412, 12.808, 0.116], [13.407, 0.576, 7.031], [1.532, 11.021, 2.139], [13.218, 9.889, 0.016], [9.737, 10.329, 14.151]], "Se": [[8.777, 5.033, 3.182], [2.551, 10.834, 8.03], [4.101, 10.933, 2.689], [11.24, 8.22, 14.6], [12.567, 11.215, 2.144]], "Te": [[11.977, 12.125, 13.22], [7.119, 0.945, 9.568], [8.893, 1.511, 1.546], [6.261, 12.366, 5.647], [0.025, 4.26, 0.201], [13.702, 14.104, 9.651], [8.879, 9.621, 11.558], [0.639, 2.304, 6.969], [7.914, 7.075, 14.803], [3.758, 6.052, 14.484], [4.327, 3.588, 7.585], [7.665, 14.254, 13.03], [12.091, 2.908, 4.179], [2.253, 12.575, 11.685], [4.052, 7.887, 1.652], [4.832, 10.645, 14.237], [1.076, 13.274, 0.632], [14.686, 10.083, 11.042], [9.646, 8.773, 3.566], [5.524, 3.938, 2.493], [2.408, 4.481, 11.479], [6.963, 8.778, 2.882], [12.53, 0.417, 0.714], [10.78, 1.282, 7.587], [8.822, 11.838, 1.413], [13.093, 11.76, 7.492], [0.634, 9.843, 4.582], [0.658, 2.052, 2.811], [7.819, 8.963, 7.156], [1.991, 13.48, 4.957], [4.314, 2.054, 5.033], [6.221, 5.471, 6.141], [11.599, 7.955, 8.757], [3.415, 8.433, 11.25], [3.65, 14.446, 8.175], [5.4, 14.683, 2.176], [13.786, 6.865, 12.309], [1.066, 7.133, 7.992], [7.781, 1.84, 5.386], [1.934, 5.379, 4.259], [10.794, 1.458, 11.97], [9.804, 5.443, 11.04], [10.621, 13.746, 4.199], [13.237, 3.649, 9.283], [10.186, 5.24, 6.823], [13.511, 13.64, 4.687], [11.407, 10.291, 5.818], [2.987, 1.9, 9.799], [4.289, 14.414, 12.357], [7.184, 3.305, 13.597], [3.992, 8.64, 5.738], [6.076, 11.449, 9.911], [12.826, 7.056, 3.451], [3.564, 2.064, 14.533], [9.49, 13.034, 9.716], [0.915, 8.843, 0.306], [5.741, 4.874, 10.081], [11.106, 4.233, 0.01], [0.06, 0.982, 12.327]]}}, "structure_relaxed_by_dft": {"cubic_cell_side_angstrom": 15.04, "positions_angstrom": {"Ge": [[8.653, 6.847, 5.236], [1.636, 13.038, 9.191], [11.132, 1.013, 2.94], [10.926, 11.301, 11.082], [1.684, 9.293, 9.534], [5.38, 2.41, 11.341], [12.713, 10.265, 9.632], [7.175, 3.588, 8.085], [9.239, 5.232, 13.586], [4.455, 10.893, 11.74], [9.703, 3.702, 4.932], [10.472, 6.941, 1.805], [4.481, 12.987, 3.869], [2.984, 3.984, 1.42], [6.222, 5.127, 0.217], [5.59, 7.512, 7.874], [4.378, 6.392, 3.921], [11.415, 0.006, 9.925], [7.916, 15.001, 3.545], [13.12, 9.699, 3.862], [5.491, 14.118, 10.113], [13.139, 2.752, 11.807], [14.557, 14.686, 2.339], [1.933, 1.193, 4.919], [11.343, 7.902, 11.597], [13.24, 4.637, 13.458], [1.412, 2.914, 13.532], [6.28, 9.823, 5.359]], "In": [[0.114, 5.637, 10.217], [0.614, 7.453, 2.664], [9.906, 14.213, 0.03], [6.513, 12.893, 0.049], [13.505, 0.584, 7.111], [1.568, 11.094, 2.123], [13.367, 10.092, 15.02], [9.841, 10.413, 14.33]], "Se": [[8.847, 5.05, 3.195], [2.561, 11.017, 8.162], [4.147, 11.005, 2.642], [11.42, 8.343, 14.765], [12.596, 11.26, 2.179]], "Te": [[12.04, 12.222, 13.351], [7.187, 1.01, 9.772], [8.939, 1.554, 1.603], [6.376, 12.45, 5.594], [0.036, 4.304, 0.266], [13.908, 14.207, 9.714], [8.889, 9.775, 11.77], [0.715, 2.186, 6.978], [7.886, 7.156, 14.821], [3.797, 6.016, 14.582], [4.421, 3.693, 7.735], [7.898, 14.284, 13.123], [12.135, 2.926, 4.33], [2.411, 12.657, 11.862], [4.023, 7.888, 1.578], [5.099, 10.625, 14.222], [0.825, 13.28, 0.603], [14.869, 10.207, 11.187], [9.647, 8.968, 3.654], [5.518, 3.98, 2.506], [2.386, 4.458, 11.597], [6.981, 8.781, 3.002], [12.561, 0.502, 0.809], [10.907, 1.321, 7.757], [8.867, 11.898, 1.473], [13.219, 11.833, 7.599], [0.629, 9.828, 4.506], [0.62, 1.953, 2.785], [7.893, 9.004, 7.245], [2.104, 13.583, 4.905], [4.33, 2.136, 4.996], [6.264, 5.455, 6.19], [11.739, 8.036, 8.875], [3.545, 8.515, 11.208], [3.668, 14.631, 8.3], [5.461, 14.793, 2.153], [13.987, 6.917, 12.452], [1.062, 7.236, 8.112], [7.841, 1.864, 5.479], [1.805, 5.423, 4.106], [10.889, 1.462, 12.082], [10.035, 5.591, 11.19], [10.701, 13.811, 4.254], [13.374, 3.656, 9.389], [10.311, 5.354, 6.844], [13.525, 13.745, 4.707], [11.592, 10.358, 5.857], [2.955, 2.008, 9.937], [4.401, 14.52, 12.486], [7.369, 3.401, 13.627], [3.996, 8.739, 5.937], [6.124, 11.622, 9.864], [12.854, 7.108, 3.358], [3.514, 2.004, 14.68], [9.667, 13.139, 9.788], [0.922, 8.985, 0.222], [5.844, 4.878, 10.121], [11.233, 4.412, 0.089], [14.994, 1.03, 12.516]]}}, "run_times": ["melt and quench on a learned NEP in LAMMPS, and an anneal on PET-MAD-S 1.6, 6 runs (100 atoms): 807 to 1,306 s each on 4 vCPUs (AMD EPYC, Intel Xeon).", "r²SCAN+rVV10 relaxation in VASP, 6 runs (100 atoms): 684 to 2,258 s each on 16 vCPUs (AMD EPYC, Intel Xeon).", "r²SCAN response to a field in VASP, with no result: 162 s on 16 vCPUs (AMD EPYC).", "r²SCAN+rVV10 elastic constants in VASP, 6 runs (100 atoms): 802 to 1,313 s each on 16 vCPUs (AMD EPYC, Intel Xeon).", "HSE06 levels in VASP, 4 runs (100 atoms): 210 to 289 s each on 16 vCPUs (AMD EPYC, Intel Xeon).", "r²SCAN optical spectrum in VASP, 4 runs (100 atoms): 442 to 696 s each on 16 vCPUs (AMD EPYC, Intel Xeon).", "r²SCAN response to a field in VASP, 3 runs (100 atoms): 2,412 to 5,022 s each on 16 vCPUs (AMD EPYC, Intel Xeon).", "r²SCAN+rVV10 force constants in VASP, 3 runs (100 atoms): 688 to 850 s each on 16 vCPUs (AMD EPYC, Intel Xeon)."]}